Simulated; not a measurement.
{"formula": "Fe6GeSi", "space_group": "P4/mmm", "property": "surface energy and work function", "of": {"face": "(1 0 1)", "termination": "half a plane of Fe, with 2 Fe at 0.82 Å and GeSi at 1.65 Å beneath it as cut"}, "method": {"name": "r²SCAN on a slab", "program": "dft", "known_error": "In our r²SCAN tests on four faces of Fe and Ni, work functions were 0.25 to 1.0 eV too low, and Fe's mean surface energy matched measurement; other magnets' are untested."}, "notes": ["The slab was started in the crystal's magnetic order, and no other was tried at the face.", "The surface stress is rough: in our test on one face of a metal, it went from 0.8 to 1.9 N/m with the mesh and the thickness.", "The moments are sizes, for each element's outermost atoms, however deep those lie. Each is within a sphere whose radius is about 0.4 of its atom's shortest bond, so a change in that bond at the face changes the value by that alone.", "The cut leaves half of one plane on each side, and a face that ends in a whole plane can have very different values.", "The slab is bare and stoichiometric. A learned potential (PET-OMat) chose its cut and starting positions, from which r²SCAN relaxed it. A reconstruction may have been missed, and no other thickness was tried.", "The remaining notes are on the crystal's structure and ground state.", "r²SCAN puts the magnetic metals Cr, Fe and Co too low in energy beside many of their compounds, so one that has been made can seem unstable, most of all where that element is among its competing phases.", "r²SCAN can give a metal moments that are too large, or that the real one lacks, and can choose the wrong order."], "caution": "The crystal's structure or ground state is in some doubt; see the notes after the results.", "structure": {"cell": {"a": 4.167, "c": 5.363}, "sites": [["Fe", "1a", 0, 0, 0], ["Fe", "1d", 0.5, 0.5, 0.5], ["Fe", "4i", 0, 0.5, 0.2419], ["Ge", "1b", 0, 0, 0.5], ["Si", "1c", 0.5, 0.5, 0]], "relaxed_in": "r²SCAN", "starting_structure": "a calculated one from the Open Quantum Materials Database", "slab": {"atoms": 64, "thickness_A": 13.2, "surface_cell": {"a": 6.79, "b": 8.33, "gamma": 90.0}}}, "values": {"surface_energy_J_per_m2": 2.23, "work_function_eV": 3.96, "tensile_surface_stress_averaged_over_directions_N_per_m": 0.8, "outer_atoms_move_out_from_slab_middle_A": {"Fe": -0.24}, "moment_within_spheres_of_topmost_atoms_μB": {"Fe": 2.88}, "their_moment_within_spheres_in_the_crystal_μB": {"Fe": 2.7}}, "ground_state": {"method": "r²SCAN", "program": "dft", "energy_above_hull_meV_per_atom": 40, "magnetic_order": "ferromagnetic"}, "notes_on_the_results": {"notes": ["The cut breaks 35.3 Fe–Fe (2.45 to 2.77 Å), 17.7 Fe–Ge (2.50 to 2.95 Å) and 10.6 Fe–Si (2.45 to 2.68 Å) bonds per nm², for the two new faces together.", "Another cut of this face gives 2.21 J/m², as the mean of its two sides.", "Another cut of this face gives 2.12 J/m², as the mean of its two sides.", "The remaining notes are on the crystal's structure and ground state.", "Another structure of this formula, one built by analogy with a form of Ni₆GeSi, in space group P4/mmm too but with its atoms arranged differently, lies 32 meV per atom below the crystal."]}, "run_times": {"this_property": ["The learned potential PET-OMat, first guess at the structure, which DFT may not use (8 atoms): 8 s on 4 vCPUs (Intel Xeon).", "The learned potential PET-OMat, screening and relaxations of candidate slabs, 4 runs (at most 96 atoms): from 20 s (1 face) to 1.7 min (13 faces) on 16 vCPUs (Intel Xeon), summing to 3.2 min.", "r²SCAN relaxation in a fixed cell, 6 runs (spin-polarised, cell with vacuum): from 21 s (16 atoms, 81 k-points, 4 steps) to 6.6 min (64 atoms, 30 k-points, 8 steps) on 16 vCPUs, summing to 15 min.", "r²SCAN single point, 11 runs (spin-polarised): from 14 s (8 atoms, 13×13×13 k-mesh) to 3.6 min (64 atoms, 56 k-points, cell with vacuum) on 16 vCPUs, summing to 16 min.", "Together these used 9.1 vCPU-hours.", "These runs were for 6 cuts of its faces together."]}}